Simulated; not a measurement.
{"material": "amorphous SiO₂/largely crystalline HfO₂ with an oxide layer of 75% C and 25% La", "family": "dipole layers between amorphous silica and largely crystalline hafnia", "design": {"dopant": "La", "codopant": "C", "share": 75}, "added_cations_1e14_per_cm2": {"C": 5.44, "La": 1.81}, "method": "Learned potentials made this structure. NEP89 quenched the two films, and PET-MAD relaxed them, and then, with every mass set to 25 u, melted the middle of the stack at 5000 K, held it at 3200 K for 4.5 ps, cooled it to 1400 K in 9 ps and then to 100 K, and relaxed it. r²SCAN at 500 eV (PAW, Γ point, dipole correction) then relaxed it for up to 12 steps, towards 0.12 eV/Å. Atoms tagged 0 stayed where the potentials put them, and those tagged 2 moved as one body. The undoped stacks' and crystalline oxides' values were calculated beforehand in the DFT code, with the same PAW files. A threshold shift is the vacuum step of a blank, which is the same stack with a layer of HfO₂, less this stack's. In trials with C alone, no chain of bonds joined the silica to the hafnia in 12 of 16 cells. The shift of such a cell is that of two separate faces with the oxide between them, and not of a bonded gate stack. About half of the carbon was free CO₂.", "check_against_measurements": "This method missed its check: for six elements, differences between mean shifts were 0.32 V off, where 0.25 was allowed and predicting no change gives 0.44. That supports a large change's direction, and not its size. The other quantities are unchecked.", "limits": "There is no silicon channel, gate metal or fixed charge, and the layer was put at the interface by hand. The potentials have no explicit long-range electrostatics. PET-MAD's energies favour large dipoles more than r²SCAN's do, so it probably exaggerates differences between layers. The slab's free faces can set its gap. The melt's height is fixed by an assumed volume for each oxide, which the added thickness mostly repeats.", "note": "This is one small glass. Its step scatters from glass to glass by 0.6 to 1.2 V, depending on the layer, so only the mean of many is a prediction. A state's shares are as the DFT code divides it among the atoms, and another division would give other shares.", "zero_of_the_shifts": "The blank only adds HfO₂ to HfO₂, which should shift nothing, yet its vacuum step lies 0.26 ± 0.05 V from that of the stack with no layer, for an unknown cause. So the zero of these shifts is unsure by about that much, and those from the blank were mostly more negative than the measured ones.", "r2SCAN": {"vacuum_step_hafnia_less_silica_eV": -1.432, "slab_gap_eV": 3.83, "highest_filled_state_shares": {"O": 0.95, "Si": 0.0, "Hf": 0.02, "C": 0.03, "La": 0.0}, "lowest_empty_state_shares": {"O": 0.4, "Si": 0.0, "Hf": 0.6, "C": 0.0, "La": 0.0}, "threshold_shift_V": 0.017, "largest_force_left_eV_per_angstrom": 2.878, "dopants": {"C": {"effective_coordination_number": 2.27, "oxygen_bond_angstrom": 1.204, "share_of_its_oxygens_on_Si": 0.0, "share_of_its_oxygens_on_Hf": 0.29}, "La": {"effective_coordination_number": 6.24, "oxygen_bond_angstrom": 2.472, "share_of_its_oxygens_on_Si": 0.13, "share_of_its_oxygens_on_Hf": 0.67}}, "Si_O_Si_bridges": 47, "oxygens_on_one_Si": 2, "O_O_bonds": 0}, "structure_from_the_learned_potentials": {"cell_angstrom": [10.5, 10.5, 30.0], "elements": "O O O O O Si Si O Si Si Si O Si Si O O O Si O Si Si O O Si Si Si O O O O O Si O O O O O O O O Si O O O Si O O O O O O O O Si O O O Si Si O Si Si Si O Si O Si O O O O O Hf O O O Hf O Hf O O O O O O O Hf O O O Hf Hf O O O O Hf O O O O O O Hf Hf O Hf O Hf O O Hf O O Hf Hf O O Hf O Hf O Hf O Hf O Hf O O Hf O Hf O O Hf O O O O O O O Hf Hf O O O C O O O C O C O La C O C La O O O O O O C", "tags": "10101100000011110010110100110001001100111010000101011100101101001011011021122222121211221221222121211111111222211122211221121112221212122121121111111111111111111111111", "positions_angstrom": [[9.903, 7.422, 10.666], [6.463, 9.793, 5.184], [8.353, 5.905, 12.17], [7.145, 3.904, 5.565], [5.642, 5.459, 12.239], [9.33, 0.784, 8.95], [5.062, 9.721, 6.022], [4.737, 3.018, 6.108], [2.286, 0.317, 6.102], [1.471, 7.931, 7.371], [6.609, 5.971, 8.457], [3.157, 4.156, 7.838], [2.132, 5.626, 11.722], [9.695, 5.905, 11.236], [1.22, 8.102, 8.936], [3.105, 4.559, 12.437], [5.326, 6.929, 8.083], [5.747, 4.28, 6.3], [2.55, 7.08, 12.282], [3.699, 2.698, 7.298], [0.303, 8.674, 10.123], [4.926, 3.274, 11.006], [3.79, 0.089, 5.466], [4.693, 4.16, 12.371], [8.681, 3.822, 6.133], [6.807, 9.943, 8.451], [9.898, 9.961, 9.72], [4.141, 8.486, 10.778], [4.597, 8.189, 5.912], [6.177, 4.528, 7.851], [0.676, 4.201, 8.477], [3.994, 2.251, 10.117], [8.748, 3.639, 7.753], [8.982, 10.395, 5.245], [0.539, 5.427, 12.028], [6.841, 5.963, 10.02], [1.889, 9.407, 6.813], [8.011, 6.479, 7.736], [9.75, 2.186, 9.669], [7.692, 0.731, 8.93], [2.153, 4.237, 9.106], [4.516, 2.015, 8.517], [5.13, 3.62, 13.81], [9.978, 0.842, 7.461], [9.97, 1.032, 5.845], [5.452, 10.163, 7.561], [8.366, 7.775, 5.422], [2.496, 2.898, 9.966], [2.732, 6.909, 7.118], [1.414, 9.149, 11.195], [0.962, 0.732, 5.238], [3.254, 9.619, 12.908], [3.8, 0.99, 11.119], [2.822, 8.579, 11.749], [9.45, 2.54, 5.486], [2.49, 1.681, 6.975], [6.541, 7.783, 11.93], [7.912, 9.303, 5.763], [5.697, 8.883, 11.112], [6.479, 9.057, 9.725], [9.066, 6.73, 6.477], [6.865, 6.247, 11.599], [4.341, 6.862, 6.773], [4.889, 5.607, 5.868], [4.324, 0.339, 12.553], [9.337, 5.275, 5.795], [9.74, 3.683, 9.022], [5.741, 10.179, 12.065], [0.046, 7.358, 6.807], [2.336, 5.513, 10.096], [9.341, 4.788, 10.119], [7.828, 9.237, 7.397], [9.496, 9.409, 23.276], [9.319, 7.437, 19.066], [6.858, 2.283, 20.707], [0.109, 0.659, 22.996], [6.828, 7.658, 24.367], [5.676, 2.409, 24.806], [4.237, 2.407, 23.287], [2.868, 9.4, 24.749], [5.93, 4.903, 17.321], [0.424, 5.909, 24.812], [5.318, 8.592, 14.731], [5.677, 5.912, 24.806], [0.911, 5.976, 17.576], [1.28, 3.844, 19.191], [6.829, 4.159, 24.372], [2.867, 5.903, 24.76], [3.926, 9.289, 21.131], [0.11, 4.157, 23.0], [9.494, 2.409, 23.279], [2.772, 7.567, 20.692], [2.831, 0.657, 22.801], [5.357, 4.157, 22.99], [2.868, 2.399, 24.765], [3.696, 4.487, 18.856], [9.495, 5.909, 23.275], [3.693, 2.536, 21.059], [0.425, 2.406, 24.816], [3.484, 5.268, 15.992], [4.725, 0.721, 19.529], [4.333, 2.539, 16.693], [1.404, 6.021, 20.612], [5.176, 9.238, 19.105], [8.041, 0.626, 20.681], [0.318, 7.965, 14.689], [8.134, 7.87, 20.526], [5.358, 7.655, 22.981], [4.24, 5.905, 23.286], [2.834, 7.645, 22.8], [8.116, 2.412, 24.744], [8.008, 3.998, 20.748], [1.255, 1.29, 20.066], [3.986, 5.86, 21.116], [1.577, 7.654, 24.386], [1.575, 4.154, 24.392], [8.084, 4.159, 22.787], [9.238, 9.449, 21.188], [4.987, 4.098, 15.727], [8.084, 0.663, 22.787], [6.825, 0.659, 24.37], [0.103, 1.88, 17.174], [2.205, 4.587, 17.328], [8.116, 9.409, 24.737], [2.698, 4.286, 20.645], [8.706, 1.112, 18.924], [5.292, 5.926, 18.903], [2.832, 4.146, 22.808], [0.426, 9.406, 24.813], [4.241, 9.405, 23.278], [2.368, 8.463, 15.644], [1.577, 0.655, 24.388], [9.418, 2.427, 21.157], [0.112, 7.659, 22.992], [3.004, 0.633, 20.577], [5.677, 9.409, 24.8], [8.116, 5.913, 24.739], [7.582, 4.726, 15.023], [8.087, 7.657, 22.784], [9.177, 4.123, 19.085], [6.307, 4.706, 20.04], [5.355, 0.659, 22.985], [10.357, 5.814, 19.259], [10.31, 2.251, 19.167], [7.477, 7.788, 14.971], [5.427, 9.809, 17.304], [9.0, 5.892, 21.12], [7.66, 1.151, 15.852], [6.818, 9.615, 20.314], [4.472, 1.08, 13.934], [8.096, 0.273, 15.259], [8.447, 4.056, 14.631], [1.425, 3.25, 16.063], [1.599, 9.445, 18.686], [0.769, 9.396, 17.826], [5.588, 2.607, 18.774], [1.327, 8.219, 15.179], [6.492, 7.452, 19.304], [6.409, 8.204, 14.853], [3.803, 0.196, 15.921], [3.897, 7.517, 19.005], [9.29, 3.362, 14.258], [1.552, 1.064, 15.704], [1.456, 8.891, 19.912], [2.78, 10.074, 18.589], [7.196, 2.062, 16.422], [1.033, 2.023, 16.299]]}, "structure_after_r2SCAN": {"cell_angstrom": [10.5, 10.5, 30.0], "elements": "O O O O O Si Si O Si Si Si O Si Si O O O Si O Si Si O O Si Si Si O O O O O Si O O O O O O O O Si O O O Si O O O O O O O O Si O O O Si Si O Si Si Si O Si O Si O O O O O Hf O O O Hf O Hf O O O O O O O Hf O O O Hf Hf O O O O Hf O O O O O O Hf Hf O Hf O Hf O O Hf O O Hf Hf O O Hf O Hf O Hf O Hf O Hf O O Hf O Hf O O Hf O O O O O O O Hf Hf O O O C O O O C O C O La C O C La O O O O O O C", "tags": "10101100000011110010110100110001001100111010000101011100101101001011011021122222121211221221222121211111111222211122211221121112221212122121121111111111111111111111111", "positions_angstrom": [[9.95, 7.489, 10.669], [6.463, 9.793, 5.184], [8.398, 6.018, 12.133], [7.145, 3.904, 5.565], [5.834, 5.318, 12.408], [9.29, 0.827, 8.931], [5.062, 9.721, 6.022], [4.737, 3.018, 6.108], [2.286, 0.317, 6.102], [1.471, 7.931, 7.371], [6.609, 5.971, 8.457], [3.157, 4.156, 7.838], [2.152, 5.715, 11.619], [9.723, 5.96, 11.202], [1.222, 8.135, 8.932], [3.181, 4.752, 12.379], [5.326, 6.929, 8.083], [5.747, 4.28, 6.3], [2.479, 7.218, 12.092], [3.699, 2.698, 7.298], [0.288, 8.754, 10.083], [4.911, 3.532, 10.74], [3.79, 0.089, 5.466], [4.704, 4.177, 12.236], [8.681, 3.822, 6.133], [6.807, 9.943, 8.451], [9.815, 9.982, 9.684], [4.121, 8.695, 10.698], [4.597, 8.189, 5.912], [6.177, 4.528, 7.851], [0.676, 4.201, 8.477], [4.01, 2.327, 10.103], [8.748, 3.639, 7.753], [8.982, 10.395, 5.245], [0.578, 5.453, 11.951], [6.781, 5.969, 10.036], [1.889, 9.407, 6.813], [8.011, 6.479, 7.736], [9.726, 2.212, 9.673], [7.654, 0.784, 8.863], [2.151, 4.228, 9.092], [4.516, 2.015, 8.517], [4.938, 3.119, 13.404], [9.978, 0.842, 7.461], [9.97, 1.032, 5.845], [5.452, 10.163, 7.561], [8.366, 7.775, 5.422], [2.472, 2.884, 9.958], [2.732, 6.909, 7.118], [1.399, 9.356, 11.101], [0.962, 0.732, 5.238], [3.203, 9.673, 12.882], [3.919, 1.224, 11.332], [2.781, 8.72, 11.633], [9.45, 2.54, 5.486], [2.49, 1.681, 6.975], [6.392, 7.739, 11.925], [7.912, 9.303, 5.763], [5.685, 8.951, 11.142], [6.527, 9.133, 9.788], [9.066, 6.73, 6.477], [6.876, 6.234, 11.62], [4.341, 6.862, 6.773], [4.889, 5.607, 5.868], [4.351, 0.394, 12.699], [9.337, 5.275, 5.795], [9.732, 3.708, 9.024], [5.732, 10.187, 12.191], [0.046, 7.358, 6.807], [2.36, 5.543, 10.01], [9.335, 4.853, 10.082], [7.828, 9.237, 7.397], [8.761, 8.028, 22.928], [8.644, 6.028, 18.675], [6.182, 0.933, 20.338], [-0.627, -0.721, 22.649], [6.092, 6.278, 24.019], [4.941, 1.028, 24.458], [3.501, 1.026, 22.939], [2.133, 8.02, 24.401], [5.158, 3.515, 16.881], [-0.312, 4.529, 24.464], [4.817, 7.71, 14.333], [4.941, 4.532, 24.458], [0.375, 4.457, 17.253], [0.662, 2.326, 18.864], [6.093, 2.779, 24.024], [2.131, 4.523, 24.412], [3.165, 7.898, 20.789], [-0.626, 2.777, 22.652], [8.758, 1.029, 22.931], [2.088, 6.158, 20.331], [2.096, -0.723, 22.453], [4.621, 2.776, 22.642], [2.132, 1.019, 24.417], [3.014, 3.201, 18.561], [8.759, 4.529, 22.927], [2.992, 1.17, 20.691], [-0.311, 1.026, 24.468], [2.75, 3.751, 15.487], [4.071, -0.673, 19.255], [3.238, 1.319, 16.59], [0.701, 4.616, 20.257], [4.488, 7.88, 18.758], [7.323, -0.76, 20.329], [-0.16, 6.248, 14.809], [7.47, 6.475, 20.146], [4.622, 6.275, 22.633], [3.504, 4.525, 22.938], [2.098, 6.264, 22.453], [7.38, 1.032, 24.396], [7.341, 2.64, 20.378], [0.52, -0.208, 19.839], [3.285, 4.501, 20.794], [0.841, 6.274, 24.038], [0.839, 2.774, 24.044], [7.349, 2.778, 22.439], [8.537, 8.056, 20.832], [4.283, 2.616, 15.306], [7.348, -0.717, 22.439], [6.09, -0.721, 24.022], [-0.379, 0.154, 16.983], [1.621, 3.012, 16.94], [7.38, 8.029, 24.389], [1.985, 2.926, 20.307], [8.041, -0.303, 18.584], [4.64, 4.585, 18.481], [2.096, 2.766, 22.46], [-0.31, 8.026, 24.465], [3.506, 8.025, 22.93], [2.038, 7.124, 14.897], [0.841, -0.726, 24.04], [8.717, 1.041, 20.817], [-0.623, 6.279, 22.644], [2.318, -0.746, 20.267], [4.941, 8.028, 24.452], [7.381, 4.532, 24.391], [7.542, 3.459, 14.938], [7.351, 6.276, 22.436], [8.552, 2.714, 18.734], [5.655, 3.388, 19.652], [4.619, -0.722, 22.637], [9.713, 4.422, 18.837], [9.662, 0.811, 18.88], [6.764, 6.684, 15.087], [4.744, 8.477, 16.957], [8.312, 4.519, 20.764], [7.049, -0.2, 16.05], [6.109, 8.219, 19.998], [4.386, 0.787, 14.265], [7.779, -0.989, 15.64], [8.305, 2.904, 14.26], [0.46, 1.823, 15.774], [1.108, 7.904, 18.145], [0.517, 7.714, 17.132], [4.734, 1.311, 18.559], [0.926, 6.697, 14.882], [5.835, 6.105, 18.884], [5.793, 7.192, 14.732], [3.171, -0.964, 15.654], [3.242, 6.152, 18.66], [9.046, 2.325, 13.578], [0.909, -0.277, 15.181], [0.788, 7.349, 19.314], [2.165, 8.722, 18.241], [6.307, 0.642, 16.392], [0.334, 0.531, 15.97]]}, "run_times": ["melt and quench of 2 cells with the learned potential PET-MAD, 64 runs (167 atoms): 2,798 to 6,594 s each on 4 vCPUs (AMD EPYC, Intel Xeon).", "r²SCAN relaxation, 121 runs (167 atoms): 194 to 1,022 s each on 16 vCPUs (AMD EPYC, Intel Xeon).", "HSE06 single point, 4 runs (167 atoms): 457 to 934 s each on 16 vCPUs (AMD EPYC, Intel Xeon)."]}